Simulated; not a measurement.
{"formula": "CdZnS2", "space_group": "I-42d", "property": "second-order optical susceptibility", "method": {"name": "r²SCAN perturbation theory to third order, for the electrons at low frequency with the ions held", "program": "The DFT code, with our own scripts for the figures over directions", "known_error": "In our tests on 17 crystals with gaps over 1.5 eV in r²SCAN, a main entry was typically 15% from the one measured with infrared light and at worst 3 times it, in NaNO₂, and small entries were far rougher."}, "notes": ["The response has local fields but no excitons, and keeps r²SCAN's own gap, which is about 2.0 eV on its k-mesh, though a mesh can miss the band edges.", "d is half of χ⁽²⁾, in Voigt's notation with x, y and z along a, b and c. Symmetry, and Kleinman's at low frequency, gives the entries that aren't listed, and all change sign in the inverted crystal.", "A powder's d is Kurtz and Perry's root mean square over orientations, which ignores phase matching. The largest d is a size, without its sign.", "A direction in square brackets is a lattice vector's.", "The remaining notes are on the crystal's structure and ground state.", "The gap in r²SCAN is typically 20 to 30% too narrow, by our tests."], "values": {"powder_d_pm_per_V": 11.1, "largest_d_with_pump_and_harmonic_polarised_alike_pm_per_V": 15.1, "light_polarised_for_that_d": "along [221]", "d_pm_per_V": {"d14": 13.1}, "refractive_indices_for_light_polarised": {"across c": 2.35, "along c": 2.331}, "miller_ratio_pm_per_V": 0.122}, "structure": {"cell": {"a": 5.661, "c": 11.116}, "sites": [["Cd", "4a", 0, 0, 0], ["Zn", "4b", 0, 0, 0.5], ["S", "8d", 0.2803, 0.25, 0.125]], "relaxed_in": "r²SCAN", "starting_structure": "a calculated one from the Alexandria database"}, "ground_state": {"method": "r²SCAN", "program": "dft", "energy_above_hull_meV_per_atom": 8, "magnetic_order": "none"}, "notes_on_the_results": {"notes": ["Miller's ratio is the powder's d over the cube of the mean linear susceptibility. The run bounds its own numerical error at 0.02 pm/V in an entry of d."]}, "run_times": {"this_property": ["r²SCAN DFPT Raman tensors and χ⁽²⁾ with their ground state (8 atoms, 4×4×4 k-mesh, 7×7×7 k-mesh for the density and further k-points of its own for the field's response): 2.3 min on 16 vCPUs (AMD EPYC)."]}}